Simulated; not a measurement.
{"formula": "Ag3TiF7", "space_group": "R3m", "property": "phonon spectrum", "method": {"name": "harmonic phonons by finite displacements in r²SCAN", "program": "The DFT code for the forces and phonopy 4.13 for the interpolation, with our own scripts for the force constants and sums", "known_error": "In our tests of r²SCAN on insulators without moments, the highest optical frequency at Γ, without any longitudinal shift, was typically 1.3% from the measured one (91 crystals) and the entropy at 298 K 1.2% (62), with nine in ten within about 6 and 4%, but one soft polar mode was 30% too low."}, "notes": ["The force constants are from frozen waves at 4 distinct wavevectors, on a superlattice that is at least 10 Å across.", "The LO–TO splitting is from Born charges and ε∞ found by perturbation theory with r²SCAN.", "The optical frequencies at Γ are without the shift of the longitudinal modes.", "The sums over the modes are given whether or not the crystal survives to each temperature, and leave out anharmonicity and thermal expansion.", "An instability between the calculated wavevectors could be missed, as could a weak one to a uniform strain.", "The Debye temperature is that of a Debye spectrum with the same mean frequency, and can lie far from the usual one, which rests on the sound waves.", "The dispersion's lines are in the reciprocal axes of the conventional cell, and run from Γ up to the wave that doubles the primitive cell. A point with * is interpolated, which is least sure for the lowest branches, and can make a real mode imaginary. At ζ = 0 the longitudinal modes have their shift for that direction.", "Wavevectors q are in the reciprocal axes of the conventional cell.", "The remaining notes are on the crystal's structure and ground state.", "r²SCAN puts Cu's and Ag's filled d levels too high, so such a compound's gap is typically 1 to 2 eV too narrow, and can close."], "structure": {"cell": {"a": 7.198, "c": 9.718}, "sites": [["Ag", "9b", 0.1387, 0.8613, 0], ["Ti", "3a", 0, 0, 0.6222], ["F", "3a", 0, 0, 0.4251], ["F", "9b", 0.1188, 0.8812, 0.7574], ["F", "9b", 0.1834, 0.8166, 0.2424]], "relaxed_in": "r²SCAN", "starting_structure": "a calculated one from the Alexandria database"}, "values": {"has_imaginary_modes": false, "highest_frequency_cm-1": 580, "optical_frequencies_at_gamma_cm-1": [67, 67, 71, 87, 87, 93, 94, 97, 97, 120, 120, 143, 143, 166, 245, 245, 251, 285, 311, 334, 334, 361, 369, 369, 407, 407, 483, 485, 485, 548], "highest_longitudinal_frequency_at_gamma_cm-1": 580, "frequencies_at_zone_boundary_cm-1": {"q = (1/2, 0, 1/2)": [36, 51, 52, 60, 67, 75, 94, 96, 104, 112, 112, 118, 130, 135, 149, 156, 171, 233, 270, 283, 286, 325, 330, 336, 358, 366, 374, 398, 402, 464, 468, 542, 576], "q = (0, 1/2, 1)": [48, 53, 59, 67, 78, 82, 92, 96, 103, 109, 117, 128, 144, 156, 162, 167, 176, 253, 265, 286, 321, 335, 339, 341, 345, 364, 378, 389, 397, 451, 502, 517, 541], "q = (0, 0, 3/2)": [50, 50, 55, 55, 68, 78, 82, 82, 101, 137, 137, 143, 161, 161, 181, 181, 183, 253, 293, 293, 332, 337, 337, 340, 340, 363, 380, 390, 390, 474, 474, 488, 536]}, "dispersion_cm-1": {"(ζ, 0, 0)": {"ζ = 0": [0, 0, 0, 67, 67, 71, 87, 90, 93, 94, 97, 97, 120, 124, 143, 166, 182, 245, 250, 251, 285, 311, 334, 345, 361, 369, 370, 407, 407, 483, 485, 548, 568], "ζ = 3/4*": [47, 53, 55, 62, 80, 82, 90, 95, 108, 121, 130, 135, 145, 147, 157, 158, 177, 260, 263, 291, 311, 332, 335, 342, 350, 354, 377, 393, 397, 470, 483, 522, 544], "ζ = 3/2": [48, 53, 59, 67, 78, 82, 92, 96, 103, 109, 117, 128, 144, 156, 162, 167, 176, 253, 265, 286, 321, 335, 339, 341, 345, 364, 378, 389, 397, 451, 502, 517, 541]}, "(ζ, ζ, 0)": {"ζ = 0": [0, 0, 0, 67, 67, 71, 87, 90, 93, 94, 97, 97, 120, 124, 143, 166, 182, 245, 250, 251, 285, 311, 334, 345, 361, 369, 370, 407, 407, 483, 485, 548, 568], "ζ = 1/3*": [49, 51, 60, 67, 76, 82, 88, 96, 105, 114, 118, 126, 131, 145, 149, 157, 176, 248, 259, 284, 310, 328, 331, 346, 349, 360, 371, 397, 400, 458, 506, 527, 544], "ζ = 1/2": [48, 53, 59, 67, 78, 82, 92, 96, 103, 109, 117, 128, 144, 156, 162, 167, 176, 253, 265, 286, 321, 335, 339, 341, 345, 364, 378, 389, 397, 451, 502, 517, 541]}, "(0, 0, ζ)": {"ζ = 0": [0, 0, 0, 67, 67, 71, 87, 87, 93, 94, 97, 97, 120, 120, 143, 143, 193, 245, 245, 258, 285, 313, 334, 334, 369, 369, 377, 407, 407, 485, 485, 541, 580], "ζ = 3/4*": [37, 37, 58, 58, 79, 88, 88, 89, 110, 116, 129, 129, 148, 148, 157, 157, 157, 266, 266, 270, 294, 332, 332, 337, 358, 358, 381, 396, 396, 480, 480, 528, 551], "ζ = 3/2": [50, 50, 55, 55, 68, 78, 82, 82, 101, 137, 137, 143, 161, 161, 181, 181, 183, 253, 293, 293, 332, 337, 337, 340, 340, 363, 380, 390, 390, 474, 474, 488, 536]}}, "density_of_states": {"bin_width_cm-1": 40, "percent_of_modes": [2, 15, 16, 14, 5, 0, 6, 5, 13, 9, 2, 3, 4, 5, 1]}, "mean_frequency_cm-1": 236, "mean_frequency_by_element_cm-1": {"Ag": 91, "Ti": 350, "F": 282}, "debye_temperature_of_the_mean_frequency_K": 453, "widest_gap_cm-1": 44, "branch_groups": [{"branches": 17, "range_cm-1": [0, 193], "kinetic_energy_percent": {"Ag": 52, "F": 43}}, {"branches": 10, "range_cm-1": [233, 382], "kinetic_energy_percent": {"F": 92}}, {"branches": 2, "range_cm-1": [389, 407], "kinetic_energy_percent": {"F": 99}}, {"branches": 4, "range_cm-1": [451, 580], "kinetic_energy_percent": {"F": 66, "Ti": 34}}], "zero_point_energy_meV_per_atom": 43.9, "vibrational_free_energy_meV_per_atom": {"50 K": 43, "100 K": 40, "200 K": 23, "298 K": -4, "600 K": -124, "1000 K": -342}, "vibrational_entropy_J_per_K_mol_atoms": {"50 K": 3.9, "100 K": 10.5, "200 K": 21.5, "298 K": 29.7, "600 K": 45.8, "1000 K": 58.3}, "isochoric_heat_capacity_J_per_K_mol_atoms": {"50 K": 6.7, "100 K": 12.5, "200 K": 19.0, "298 K": 21.8, "600 K": 24.0, "1000 K": 24.6}, "isochoric_specific_heat_at_298_K_J_per_g_K": 0.474, "mean_on_site_force_constant_N_per_m": {"Ag": 64, "Ti": 420, "F": 110}, "rms_displacement_along_one_axis_at_298_K_Å": {"Ag": 0.122, "Ti": 0.094, "F": 0.134}, "rms_displacement_along_one_axis_at_0_K_Å": {"Ag": 0.046, "Ti": 0.041, "F": 0.067}, "rms_displacement_by_axis_at_298_K_Å": {"Ag": {"c": 0.11, "perpendicular to c": 0.127}, "Ti": {"c": 0.089, "perpendicular to c": 0.096}, "F": {"c": 0.123, "perpendicular to c": 0.139}}}, "ground_state": {"method": "r²SCAN", "program": "dft", "energy_above_hull_meV_per_atom": 31, "magnetic_order": "none"}, "notes_on_the_results": {"notes": ["The zone's boundary is listed only where a wave doubles the cell. The softest mode there has 54% of its kinetic energy on Ag and 38% on F, and moves the atoms mostly perpendicular to c. F moves furthest."]}, "run_times": {"this_property": ["r²SCAN single point (11 atoms, 6×6×6 k-mesh): 13 s on 4 vCPUs (AMD EPYC).", "r²SCAN single point, 62 runs: from 8 s (11 atoms, 6×6×6 k-mesh) to 29 s (22 atoms, 108 k-points) on 16 vCPUs (AMD EPYC), summing to 18 min.", "r²SCAN DFPT permittivity and Born charges with their ground state (11 atoms, 108 k-points, further k-points of its own for the field's response): 17 s on 16 vCPUs (AMD EPYC).", "phonopy, phonon spectrum and thermal properties from given force constants (11 atoms): 3 s on 4 vCPUs (Intel Xeon).", "phonopy, phonon density of states from given force constants (11 atoms): 2 s on 4 vCPUs (Intel Xeon).", "phonopy, phonon dispersion from given force constants (11 atoms): 2 s on 4 vCPUs (Intel Xeon).", "Together these used 4.9 vCPU-hours."]}}